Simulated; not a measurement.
{"formula": "C20H18Br4Cl2I2N2O2", "space_group": "P-1", "property": "electric field gradients and quadrupole couplings", "method": {"name": "r²SCAN+rVV10", "program": "dft", "known_error": "In our tests on 74 crystals, 83 quadrupole couplings of various elements lay typically 10% from the measured ones, and within 25% four times in five, though small ones can be far off."}, "notes": ["The gradients are for atoms at rest. Vzz is the tensor's principal value of largest size. A coupling is the size of eQVzz/h, for the isotope's tabulated quadrupole moment Q (Stone, IAEA, INDC(NDS)-0833, 2021). A site's number counts its element's sites in the structure's order.", "Spin–orbit coupling is left out, which can move the gradients at and beside I. In our tests it moved some heavy elements' by next to nothing, and Bi's in Bi₂Se₃ by over half.", "Our tests had no ²H, and no ¹⁴N in a molecule. Where water or a CH₃, NH₃ or NH₄ group turns, a measured coupling is an average, and can be far smaller.", "The remaining notes are on the crystal's structure and ground state.", "With spin–orbit coupling a gap in r²SCAN+rVV10 is usually too narrow, so it needn't be nearer the real one than the gap without."], "caution": "Some of these results are doubtful; see the notes after them.", "values": {"sites": {"C1": {"Vzz_1e21_V_per_m2": -3.66, "asymmetry": 0.59}, "C2": {"Vzz_1e21_V_per_m2": 4.55, "asymmetry": 0.22}, "C3": {"Vzz_1e21_V_per_m2": -2.96, "asymmetry": 0.57}, "C4": {"Vzz_1e21_V_per_m2": 3.28, "asymmetry": 0.26}, "C5": {"Vzz_1e21_V_per_m2": 1.19, "asymmetry": 0.28}, "C6": {"Vzz_1e21_V_per_m2": -3.02, "asymmetry": 0.26}, "C7": {"Vzz_1e21_V_per_m2": 3.76, "asymmetry": 0.19}, "C8": {"Vzz_1e21_V_per_m2": -2.55, "asymmetry": 0.42}, "C9": {"Vzz_1e21_V_per_m2": 3.97, "asymmetry": 0.05}, "C10": {"Vzz_1e21_V_per_m2": -2.63, "asymmetry": 0.34}, "H1": {"Vzz_1e21_V_per_m2": 2.68, "asymmetry": 0.1, "isotope": "2H", "quadrupole_coupling_size_MHz": 0.185, "highest_NQR_line_MHz": 0.144}, "H2": {"Vzz_1e21_V_per_m2": 2.61, "asymmetry": 0.08, "isotope": "2H", "quadrupole_coupling_size_MHz": 0.181, "highest_NQR_line_MHz": 0.139}, "H3": {"Vzz_1e21_V_per_m2": 2.76, "asymmetry": 0.12, "isotope": "2H", "quadrupole_coupling_size_MHz": 0.191, "highest_NQR_line_MHz": 0.148}, "H4": {"Vzz_1e21_V_per_m2": 2.59, "asymmetry": 0.1, "isotope": "2H", "quadrupole_coupling_size_MHz": 0.179, "highest_NQR_line_MHz": 0.139}, "H5": {"Vzz_1e21_V_per_m2": 2.68, "asymmetry": 0.06, "isotope": "2H", "quadrupole_coupling_size_MHz": 0.185, "highest_NQR_line_MHz": 0.142}, "H6": {"Vzz_1e21_V_per_m2": 2.8, "asymmetry": 0.04, "isotope": "2H", "quadrupole_coupling_size_MHz": 0.194, "highest_NQR_line_MHz": 0.147}, "H7": {"Vzz_1e21_V_per_m2": 2.85, "asymmetry": 0.03, "isotope": "2H", "quadrupole_coupling_size_MHz": 0.197, "highest_NQR_line_MHz": 0.149}, "H8": {"Vzz_1e21_V_per_m2": 2.76, "asymmetry": 0.03, "isotope": "2H", "quadrupole_coupling_size_MHz": 0.191, "highest_NQR_line_MHz": 0.145}, "H9": {"Vzz_1e21_V_per_m2": 2.84, "asymmetry": 0.05, "isotope": "2H", "quadrupole_coupling_size_MHz": 0.196, "highest_NQR_line_MHz": 0.15}, "O": {"Vzz_1e21_V_per_m2": -17.6, "asymmetry": 0.21, "isotope": "17O", "quadrupole_coupling_size_MHz": 10.9, "highest_NQR_line_MHz": 3.25}, "N": {"Vzz_1e21_V_per_m2": -1.46, "asymmetry": 0.61, "isotope": "14N", "quadrupole_coupling_size_MHz": 0.722, "highest_NQR_line_MHz": 0.651}, "I": {"Vzz_1e21_V_per_m2": -7.77, "asymmetry": 0.98, "isotope": "127I", "quadrupole_coupling_size_MHz": 129, "highest_NQR_line_MHz": 34.3}, "Br1": {"Vzz_1e21_V_per_m2": 79.3, "asymmetry": 0.19, "isotope": "79Br", "quadrupole_coupling_size_MHz": 592, "highest_NQR_line_MHz": 298}, "Br2": {"Vzz_1e21_V_per_m2": 80.6, "asymmetry": 0.2, "isotope": "79Br", "quadrupole_coupling_size_MHz": 602, "highest_NQR_line_MHz": 303}, "Cl": {"Vzz_1e21_V_per_m2": 37.6, "asymmetry": 0.14, "Vzz_axis": "towards a neighbouring C", "isotope": "35Cl", "quadrupole_coupling_size_MHz": 74.2, "highest_NQR_line_MHz": 37.2}}}, "structure": {"cell": {"a": 8.352, "b": 8.985, "c": 9.19, "alpha": 107.67, "beta": 93.3, "gamma": 95.72}, "sites": [["C", "2i", 0.0397, 0.3874, 0.2902], ["C", "2i", 0.1077, 0.8787, 0.7828], ["C", "2i", 0.1313, 0.203, 0.3997], ["C", "2i", 0.164, 0.5, 0.3721], ["C", "2i", 0.2405, 0.9011, 0.6832], ["C", "2i", 0.2607, 0.3108, 0.4792], ["C", "2i", 0.2762, 0.4623, 0.4681], ["C", "2i", 0.3385, 0.4221, 0.9586], ["C", "2i", 0.3936, 0.556, 0.9036], ["C", "2i", 0.4402, 0.3641, 0.0405], ["H", "2i", 0.0514, 0.5913, 0.7869], ["H", "2i", 0.052, 0.9862, 0.829], ["H", "2i", 0.1146, 0.0829, 0.402], ["H", "2i", 0.1523, 0.8403, 0.8777], ["H", "2i", 0.1749, 0.6154, 0.3562], ["H", "2i", 0.1951, 0.9313, 0.5833], ["H", "2i", 0.2997, 0.7951, 0.6443], ["H", "2i", 0.3319, 0.9963, 0.7503], ["H", "2i", 0.3751, 0.5482, 0.5328], ["O", "2i", 0.3113, 0.5911, 0.808], ["N", "2i", 0.0251, 0.2431, 0.3065], ["I", "2i", 0.2728, 0.8406, 0.2043], ["Br", "2i", 0.1228, 0.3311, 0.8938], ["Br", "2i", 0.383, 0.1846, 0.1001], ["Cl", "2i", 0.4054, 0.2509, 0.5822]], "relaxed_in": "r²SCAN+rVV10", "starting_structure": "a measured one from the Crystallography Open Database"}, "ground_state": {"method": "r²SCAN+rVV10", "program": "dft", "energy_above_hull_meV_per_atom": 277, "magnetic_order": "none"}, "notes_on_the_results": {"notes": ["By Löwdin's projections, Cl's p orbital along the axis of Vzz holds 1.23 electrons, and the two across it 1.92 each on average. These counts move charge from anions to cations, so they compare only between sites with like neighbours, and to about 0.03 electron. In our tests such counts followed large changes of a gradient, but not always those of about 10%.", "Where the asymmetry is near 1, Vzz's sign and axis say little.", "The remaining notes are on the crystal's structure and ground state.", "Its volume ends 6% smaller than in the measured structure from which it began. The calculation leaves out thermal and zero-point expansion.", "In our tests on crystals of molecules, so narrow a gap in r²SCAN+rVV10 was typically 25 to 40% narrower than HSE06's, which may itself be too narrow."]}, "run_times": {"this_property": ["r²SCAN+rVV10 single point with electric field gradients (50 atoms, 72 k-points): 30 s on 16 vCPUs (AMD EPYC).", "r²SCAN+rVV10 single point (50 atoms, 72 k-points): 46 s on 16 vCPUs (AMD EPYC).", "Together these used 20 vCPU-minutes."]}}